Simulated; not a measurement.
{"material": "amorphous La₅₂Nb₃₄Ga₁₄ oxide", "family": "optical oxide films and glasses", "design": {"base": "La", "second": "Ga", "second_percent": 14, "third": "Nb", "third_percent": 34, "fourth": null, "fourth_percent": 0}, "nominal_atomic_percent": {"Ga": 4.93, "La": 18.31, "Nb": 11.97, "O": 64.79}, "method": "One cell of this glass, which learned potentials quenched from the melt and DFT then relaxed. One cell's values scatter about the glass's. Springs kept the hot anions from pairing. So fast a quench leaves more disorder than a real glass has, and the composition may really crystallise or unmix. VASP then calculated the cells in r²SCAN+rVV10 at one k-point, without spin. A cell counts as relaxed if no force is over 0.15 eV/Å. A learned potential proposes how the ions follow a strain or a field, and directions in which it slides are pinned. That can leave one cell's modulus a fifth too high. The moduli are Voigt's averages, an upper bound. Neighbours are counted within 1.32 times the cation's usual distance to its three nearest anions, and their means are over the cations. The mean bond length averages each kind of bond's median. The formation energy is from the elements' crystals and molecules, whose runs had their own cutoff and k-meshes, with no correction. The electrons' responses are plain r²SCAN's. The spectrum is of independent electrons on a finer mesh, with the empty bands raised by HSE06's shift. Tauc's line is fitted where α is 30,000 to 200,000 per cm, and no gap is given where it ends well below the cells' lowest transitions. The index is at 633 nm, from ε∞ in a finite field, with that spectrum's dispersion.", "check_against_measurements": {"summary": "Against measurements on dense films and bulk glasses of oxides and oxynitrides, this method's mean error, and its root-mean-square error in a change, were: density 1% low and 5% (45 cases); Young's modulus 18% low and 21% (29 cases); index 1% high and 3% (34 cases); dielectric constant κ 3% low and 37% (76 cases); Tauc gap 13% low and 23% (31 cases, and 1 with no value). Over amorphous materials of all sorts, they were 1% high and 2% for 50 bond lengths, and 1% high and 13% for 53 coordination numbers. No formation energy or thermal conductivity was compared.", "properties": {"density": {"bar": "met", "least_change_taken_as_resolved": "12%"}, "Young's modulus": {"bar": "missed, with an error in a change of 21% (23% among films), against a bar of 11% and 64% for predicting no change", "least_change_taken_as_resolved": "26%"}, "refractive index": {"bar": "missed, with an error in a change of 4.1% among films, against a bar of 3.5% and 19% for predicting no change", "least_change_taken_as_resolved": "7%"}, "dielectric constant κ": {"bar": "missed, with an error in a change of 37% (45% among films), against a bar of 15% and 90% for predicting no change", "least_change_taken_as_resolved": "57%"}, "Tauc gap": {"bar": "missed, with an error in a change of 23%, against a bar of 9% and 39% for predicting no change", "least_change_taken_as_resolved": "26%"}, "mean bond length": {"bar": "missed, with an error in a change of 2.7% among films, against a bar of 2% and 22% for predicting no change", "least_change_taken_as_resolved": "4%"}, "mean coordination number": {"bar": "missed, with an error in a change of 13% (15% among films), against a bar of 10% and 69% for predicting no change", "least_change_taken_as_resolved": "17%"}}}, "known_limit": "In the comparison with measurements, five of nine films with much La or Zr had a calculated κ of 1.6 to 1.8 times the measured one, though two of LaLuO₃ had a third too little. So a rise in κ that comes from adding either may not be real.", "atoms_in_the_cell": {"Ga": 5, "La": 17, "Nb": 12, "O": 63}, "density_g_per_cm3": 5.781, "youngs_modulus_gpa": 78.576, "mean_coordination": 6.441, "mean_bond_length_angstrom": 2.287, "formation_energy_ev_per_atom": -3.245, "bulk_modulus_gpa": 87.982, "shear_modulus_gpa": 29.077, "failures": [], "structure_from_the_learned_potential": {"cubic_cell_side_angstrom": 11.189, "positions_angstrom": {"Ga": [[10.123, 5.914, 5.85], [1.751, 6.653, 3.813], [2.693, 4.852, 10.051], [6.408, 3.591, 8.501], [0.284, 9.511, 3.176]], "La": [[4.331, 5.16, 2.67], [5.961, 6.115, 10.593], [4.461, 2.408, 11.059], [3.126, 1.229, 3.772], [4.061, 8.903, 5.054], [1.842, 6.688, 7.198], [3.817, 10.537, 9.164], [9.898, 5.348, 9.654], [10.244, 1.255, 4.36], [1.341, 11.141, 0.824], [6.576, 0.921, 6.178], [7.47, 9.123, 3.519], [9.93, 9.818, 9.464], [6.342, 5.542, 6.192], [8.006, 4.788, 2.778], [1.545, 7.282, 0.266], [0.881, 1.927, 9.081]], "Nb": [[6.966, 10.378, 10.95], [1.484, 10.342, 6.871], [9.434, 7.576, 0.859], [0.564, 4.097, 1.54], [3.765, 2.676, 7.394], [9.038, 3.335, 6.99], [9.816, 9.199, 5.94], [6.865, 8.795, 7.311], [4.288, 9.105, 1.372], [6.52, 1.337, 2.769], [1.282, 3.724, 5.122], [9.227, 1.743, 0.572]], "O": [[6.23, 3.729, 10.26], [9.827, 0.876, 2.006], [0.972, 4.839, 10.749], [2.686, 0.906, 10.433], [6.254, 7.32, 8.195], [0.938, 0.051, 3.108], [6.318, 5.502, 1.502], [5.293, 0.069, 10.92], [2.548, 1.035, 7.563], [0.616, 5.711, 4.982], [8.458, 7.329, 2.453], [8.276, 6.65, 10.875], [10.913, 10.892, 6.185], [1.23, 1.883, 5.067], [7.029, 10.941, 1.844], [2.606, 10.694, 5.384], [5.823, 8.715, 0.246], [8.643, 9.363, 0.306], [4.831, 4.372, 7.694], [10.484, 6.033, 1.167], [3.495, 7.454, 1.686], [5.572, 0.256, 4.091], [10.817, 5.922, 7.55], [9.847, 9.856, 4.022], [0.333, 8.627, 6.784], [9.558, 7.537, 5.151], [10.575, 3.457, 5.847], [8.883, 8.681, 7.619], [8.934, 1.524, 6.616], [10.657, 7.808, 10.252], [7.977, 10.052, 5.784], [2.865, 3.25, 9.231], [2.67, 6.52, 9.319], [4.371, 2.209, 5.736], [2.799, 8.985, 7.34], [0.005, 8.861, 1.458], [0.939, 10.616, 8.729], [6.157, 4.854, 4.067], [7.71, 1.858, 4.109], [8.595, 4.945, 5.549], [10.055, 3.167, 8.58], [5.259, 8.795, 3.045], [10.69, 0.808, 10.641], [7.132, 9.862, 9.159], [10.924, 3.624, 3.145], [8.046, 0.748, 10.57], [2.666, 3.738, 3.894], [2.9, 9.295, 11.058], [3.468, 10.652, 2.091], [2.191, 4.0, 6.746], [7.001, 3.097, 6.796], [1.507, 8.431, 3.968], [1.664, 2.658, 1.306], [7.967, 4.764, 8.27], [1.666, 5.628, 2.245], [7.662, 2.521, 1.524], [6.384, 7.948, 5.606], [5.438, 10.033, 7.089], [10.091, 3.451, 0.457], [3.325, 6.605, 4.85], [5.11, 1.752, 8.41], [3.92, 4.814, 0.228], [4.959, 2.338, 2.311]]}}, "structure_relaxed_by_dft": {"cubic_cell_side_angstrom": 11.155, "positions_angstrom": {"Ga": [[10.086, 5.904, 5.786], [1.764, 6.674, 3.788], [2.733, 4.845, 9.971], [6.437, 3.525, 8.508], [0.262, 9.48, 3.224]], "La": [[4.334, 5.201, 2.665], [5.987, 6.086, 10.537], [4.469, 2.383, 11.068], [3.113, 1.281, 3.743], [4.039, 8.93, 5.003], [1.782, 6.773, 7.16], [3.828, 10.495, 9.146], [9.901, 5.318, 9.62], [10.215, 1.296, 4.297], [1.305, 11.088, 0.836], [6.546, 0.907, 6.147], [7.461, 9.048, 3.538], [10.015, 9.727, 9.358], [6.279, 5.511, 6.181], [7.988, 4.71, 2.8], [1.569, 7.216, 0.26], [0.893, 1.964, 9.133]], "Nb": [[6.947, 10.299, 10.905], [1.492, 10.404, 6.851], [9.434, 7.539, 0.85], [0.528, 4.091, 1.503], [3.79, 2.657, 7.406], [9.019, 3.336, 6.932], [9.776, 9.215, 5.95], [6.792, 8.76, 7.279], [4.261, 9.095, 1.376], [6.512, 1.295, 2.751], [1.325, 3.756, 5.188], [9.195, 1.704, 0.52]], "O": [[6.23, 3.676, 10.266], [9.854, 0.856, 1.947], [1.003, 4.769, 10.674], [2.703, 0.884, 10.45], [6.171, 7.269, 8.155], [0.954, 0.04, 3.115], [6.327, 5.509, 1.511], [5.246, 0.007, 11.022], [2.53, 1.068, 7.541], [0.632, 5.694, 4.952], [8.493, 7.284, 2.447], [8.281, 6.623, 10.805], [10.908, 10.903, 6.118], [1.22, 1.92, 5.049], [7.075, 10.867, 1.848], [2.64, 10.744, 5.378], [5.784, 8.622, 0.232], [8.625, 9.288, 0.233], [4.843, 4.339, 7.745], [10.448, 5.943, 1.091], [3.346, 7.522, 1.852], [5.565, 0.225, 4.075], [10.765, 5.918, 7.499], [9.776, 9.888, 4.025], [0.219, 8.707, 6.994], [9.582, 7.565, 5.12], [10.538, 3.509, 5.744], [8.788, 8.651, 7.611], [8.921, 1.529, 6.537], [10.706, 7.763, 10.224], [7.926, 10.032, 5.799], [2.927, 3.197, 9.255], [2.657, 6.513, 9.244], [4.37, 2.222, 5.725], [2.755, 8.988, 7.276], [0.008, 8.768, 1.513], [1.007, 10.641, 8.734], [6.108, 4.821, 4.067], [7.687, 1.882, 4.071], [8.534, 4.96, 5.51], [10.089, 3.15, 8.479], [5.274, 8.735, 3.005], [10.635, 0.729, 10.562], [6.937, 9.842, 9.092], [10.668, 3.637, 2.986], [7.986, 0.716, 10.491], [2.67, 3.785, 3.918], [2.886, 9.232, 11.028], [3.461, 10.622, 2.13], [2.212, 3.996, 6.813], [6.983, 3.087, 6.769], [1.412, 8.419, 4.168], [1.649, 2.629, 1.356], [7.969, 4.713, 8.26], [1.619, 5.607, 2.242], [7.649, 2.477, 1.487], [6.366, 7.896, 5.568], [5.36, 9.993, 6.999], [10.087, 3.372, 0.294], [3.328, 6.614, 4.849], [5.131, 1.684, 8.388], [3.915, 4.892, 0.227], [4.959, 2.327, 2.307]]}}, "run_times": ["melt and quench on the learned potential PET-MAD-S 1.6 (with VASP's single points, to correct its pressure), 6 runs (97 to 102 atoms): 7,860 to 13,293 s each on 4 vCPUs (AMD EPYC).", "r²SCAN+rVV10 relaxation in VASP, 6 runs (97 to 102 atoms): 895 to 3,928 s each on 16 vCPUs (AMD EPYC, Intel Xeon).", "r²SCAN response to a field in VASP, 4 runs (97 to 102 atoms): 4,358 to 6,327 s each on 16 vCPUs (AMD EPYC).", "r²SCAN response to a field in VASP (again, by damped steps, as the Born charges had missed their sum rule) (102 atoms): 2,921 s on 16 vCPUs (Intel Xeon).", "r²SCAN+rVV10 force constants in VASP, 4 runs (97 to 102 atoms): 1,428 to 5,555 s each on 16 vCPUs (AMD EPYC, Intel Xeon).", "r²SCAN+rVV10 elastic constants in VASP, 6 runs (97 to 102 atoms): 3,448 to 7,439 s each on 16 vCPUs (AMD EPYC, Intel Xeon).", "HSE06 levels in VASP, 4 runs (97 to 102 atoms): 501 to 583 s each on 16 vCPUs (AMD EPYC, Intel Xeon).", "r²SCAN optical spectrum in VASP, 4 runs (97 to 102 atoms): 1,119 to 1,586 s each on 16 vCPUs (AMD EPYC, Intel Xeon)."]}